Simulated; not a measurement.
{"formula": "As4S3", "space_group": "Pnma", "property": "the elastic constants, and the bulk, shear and Young's moduli, in a hybrid", "method": {"name": "small strains in a hybrid, starting from the crystal as relaxed in PBE0", "program": "dft", "run_in": "PBE0", "as_run": ["The DFT code strained the relaxed crystal in PBE0. Its stresses are corrected for a coarse k-mesh by runs of r²SCAN."], "in_general": "The crystal is strained slightly along each independent direction, in the hybrid that relaxed it and its own magnetic order. Each cell's atoms are relaxed on a coarse k-mesh, and r²SCAN's change of stress on a fine one corrects for that, except in a magnetic or correlated insulator, or where a strain nearly closes r²SCAN's gap. The moduli are Hill's means at 0 K. The DFT code relaxes the crystal and each strained cell's atoms, and gives the stresses. Our own scripts combine them and fit the constants.", "caveats": ["Another known form has the same space group, so a measurement may be of that."]}, "notes": ["The DFT code strained the relaxed crystal in PBE0. Its stresses are corrected for a coarse k-mesh by runs of r²SCAN."], "caution": "Some of these results are doubtful; see the notes after them.", "values": {"bulk_modulus_in_GPa": null, "shear_modulus_in_GPa": null, "Young's_modulus_in_GPa": null}, "structure": {"cell": {"a": 9.707, "b": 8.6, "c": 11.313}, "sites": [["As", "4c", 0.0037, 0.25, 0.0926], ["As", "4c", 0.1734, 0.25, 0.5396], ["As", "8d", 0.1618, 0.6058, 0.7827], ["S", "4c", 0.3984, 0.25, 0.5805], ["S", "8d", 0.1711, 0.0544, 0.4099]], "relaxed_in": "PBE0", "starting_structure": "a measured one from the Crystallography Open Database"}, "notes_on_the_results": {"notes": ["Stiffness: a strain of about 1% moves atoms by up to 0.30 Å, too far for the stresses to be taken as linear in it, so there are no reliable elastic constants. The crystal is very soft along that motion, or unstable. Atoms of the site As3 move furthest, one of them roughly along a, under the strain ε₃ = −1%, ε₆ = +1.5% (x along a and y in the plane of a and b).", "A linear fit to the stresses all the same gives, in GPa, C₁₁ = 2.5, C₁₂ = 0.3, C₁₃ = 1.0, C₂₂ = 1.6, C₂₃ = 1.2, C₃₃ = 1.8, C₄₄ = 0.6, C₅₅ = 0.3, C₆₆ = −0.3 (atoms relaxed under strains of about 1%, x along a and y in the plane of a and b). By those the crystal would be mechanically unstable. These numbers may be far off, and don't count as results."], "on_the_method": {"caveats": ["Its layers, chains or molecules are all but unbound in this functional, so its volume probably depends on where the relaxation stopped."]}}, "run_times": {"this_calculation": ["r²SCAN relaxation in a fixed cell for the elastic constants, 7 runs (28 atoms, 24 k-points): from 33 s (6 steps) to 81 s (9 steps) on 16 vCPUs, summing to 6.1 min.", "PBE0 relaxation in a fixed cell for the elastic constants, 6 runs (28 atoms, 2 k-points): from 30 s (7 steps) to 90 s (13 steps) on 16 vCPUs, summing to 5.0 min.", "r²SCAN single point for the elastic constants, 6 runs (28 atoms, 2 k-points): 13 to 15 s each on 4 vCPUs (Intel Xeon), summing to 84 s.", "r²SCAN single point for the elastic constants, 6 runs (28 atoms, 24 k-points): 8 to 16 s each on 16 vCPUs, summing to 61 s.", "Together these used 3.3 vCPU-hours."]}}